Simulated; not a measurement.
{"formula": "Mg2Pt", "space_group": "I4/mcm", "property": "dilute substitutional solute", "of": {"solute": "Mn"}, "method": {"name": "r²SCAN supercell, relaxed in a fixed cell and corrected for its strain", "program": "dft", "known_error": "In pure non-magnetic metals, plain r²SCAN missed 22 measured heats of solution by 0.13 eV on average and up to 0.5, 32 changes of volume by 0.6 Å³ and up to 3.8, with transition metals' the worst, and 18 bindings with a vacancy by 0.07 eV and up to 0.2, and all three heats at saturation were 0.3 to 0.7 eV too high; no compound was checked."}, "notes": ["One atom of Mn took the place of one of Mg or Pt in a supercell of 48 atoms that repeats every 10.6 Å, and the atoms were relaxed in the fixed cell. Each of two unlike sites was calculated.", "The values leave out spin–orbit coupling."], "structure": {"cell": {"a": 6.314, "c": 5.643}, "sites": [["Mg", "8h", 0.1829, 0.6829, 0], ["Pt", "4a", 0, 0, 0.25]], "relaxed_in": "r²SCAN", "starting_structure": "a calculated one from the Materials Project"}, "values": {"replaces": "Mg", "heat_of_solution_from_its_element_eV": 0.23, "chemical_potential_of_the_replaced_atom_for_that_heat_from_its_element_eV": -0.34, "heat_of_solution_at_saturation_eV": 0.35, "change_of_volume_Å3_per_solute_atom": -3.7, "solute_moment_μB": 4.2}, "ground_state": {"method": "r²SCAN", "program": "dft", "energy_above_hull_meV_per_atom": 0, "magnetic_order": "none"}, "notes_on_the_results": {"notes": ["Its heat of solution on Mg is 0.23 eV, counted from antiferromagnetic δ-Mn (space group Im-3m, lower in r²SCAN than its usual form). That is for the growth of the host that favours the solute most, with a chemical potential, counted from the element at 0 K, of −0.34 eV for Mg, in equilibrium with solid Mg₃Pt₂ from our own calculations. The heat would be 0.91 eV on Pt, in the growth that favours each. So those differences needn't be site preferences. The Mn prefers the site of Mg to that of Pt by 0.83 eV where the host is grown poorest in Mg, and the site of Mg to that of Pt by 0.61 eV where it is poorest in Pt. At saturation the heat on Mg is 0.35 eV, with chemical potentials, counted from the elements at 0 K, of −0.12 eV for Mn and −0.34 eV for Mg, in equilibrium with solid Mg₃Pt₂ from our own calculations and solid Mn₃Pt (structure by analogy). That heat depends on how stable solid Mg₃Pt₂ and solid Mn₃Pt really are, for which only a predicted structure was used. The higher the heat at saturation, the less dissolves.", "With the Mn on Mg, relaxing moves the nearest atoms: 4 Pt by 0.02 Å inwards; 2 Mg by 0.01 Å inwards. The Mn stays on the site, and as nearest neighbours has 4 Pt at 2.69 Å and 3 Mg at 3.05 to 3.20 Å. By the cell's stress and the host's bulk modulus, each atom of Mn would shrink the crystal by 3.7 Å³, or 20% of a mean atom's volume. The Mn has a moment of 4.22 μB. A real solute's may fluctuate or be screened, which this calculation can't show, and its size and heat depend on it. The cell has a net moment of 4.48 μB, along the solute's.", "On Pt the Mn would change the volume by +1.7 Å³, has a moment of 3.77 μB, and has 2 Pt at 2.67 Å and 8 Mg at 2.78 Å.", "No site between the atoms was calculated. Each cell was relaxed again after the Mn had been pushed 0.3 Å off its place, so that no symmetry could hold it. That gained no more than 0.02 eV. A lower form may still have been missed. Zero-point motion and the entropy of vibrations are left out."]}, "run_times": {"this_property": ["Choice of a supercell: 3 s on 16 vCPUs (AMD EPYC).", "r²SCAN single point, 3 runs (6 atoms, 1,536 k-points): 15 to 17 s each on 4 vCPUs (Intel Xeon), summing to 48 s.", "r²SCAN single point, 4 runs (48 atoms, spin-polarised): from 74 s (3×3×3 k-mesh) to 5.1 min (192 k-points) on 16 vCPUs (Intel Xeon), summing to 11 min.", "r²SCAN relaxation in a fixed cell, 8 runs (48 atoms, 3×3×3 k-mesh): from 32 s (4 steps) to 5.4 min (spin-polarised, 5 steps) on 16 vCPUs (Intel Xeon), summing to 16 min.", "Together these used 7.3 vCPU-hours.", "Its runs, timed or not, include those on the perfect crystal, but not any shared ones behind its elements' energies and its competing phases."]}}